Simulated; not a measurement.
{"formula": "Ca3ZnO4", "space_group": "Cmmm", "property": "elastic stiffness", "method": {"name": "r²SCAN, from the stresses under strains of about 1% with the atoms relaxed, at 0 K", "program": "dft", "known_error": "In our tests of r²SCAN on semiconductors and insulators without moments, the bulk modulus was typically 6% from the measured one (167 crystals), and the shear modulus 4%, mostly too high (57)."}, "notes": ["The constants are the independent ones, in Voigt's notation, with x along a and y in the plane of a and b.", "The first three moduli are a polycrystal's, as Hill's means of Reuss's and Voigt's bounds, and they give the sound speeds and the Debye temperature. The hydrostatic bulk modulus is a single crystal's, in the limit of zero pressure. The minimum conductivity is Cahill's estimate of what vibrations alone would carry in the same solid fully disordered, at high temperature, and isn't the crystal's.", "An elastically stable crystal can still have unstable vibrations.", "The remaining notes are on the crystal's structure and ground state.", "The gap in r²SCAN is typically 20 to 30% too narrow, by our tests."], "structure": {"cell": {"a": 6.558, "b": 9.385, "c": 3.303}, "sites": [["Ca", "2a", 0, 0, 0], ["Ca", "4f", 0.25, 0.25, 0.5], ["Zn", "2b", 0.5, 0, 0], ["O", "4h", 0.2649, 0, 0.5], ["O", "4i", 0, 0.2513, 0]], "relaxed_in": "r²SCAN", "starting_structure": "a calculated one from the Alexandria database"}, "values": {"bulk_modulus_GPa": 127, "shear_modulus_GPa": 58.5, "young_modulus_GPa": 152, "poisson_ratio": 0.3, "elastically_stable": true, "elastic_constants_GPa": {"C11": 239, "C12": 85.5, "C13": 68.0, "C22": 161, "C23": 112, "C33": 222, "C44": 79.5, "C55": 37.4, "C66": 79.2}, "density_g_per_cm3": 4.08, "hydrostatic_bulk_modulus_GPa": 126, "bulk_modulus_bounds_GPa": [126, 128], "shear_modulus_bounds_GPa": [54.0, 63.0], "universal_anisotropy_index": 0.85, "bulk_over_shear_modulus": 2.18, "young_moduli_along_x_y_z_GPa": [193, 92.2, 144], "linear_compressibilities_along_x_y_z_per_TPa": [2.34, 3.61, 1.96], "longitudinal_sound_speed_km_per_s": 7.09, "transverse_sound_speed_km_per_s": 3.79, "mean_sound_speed_km_per_s": 4.23, "debye_temperature_K": 540, "minimum_lattice_thermal_conductivity_W_per_m_K": 1.5}, "ground_state": {"method": "r²SCAN", "program": "dft", "energy_above_hull_meV_per_atom": 87, "magnetic_order": "none"}, "run_times": {"this_property": ["r²SCAN relaxation in a fixed cell for the elastic constants, 3 runs (8 atoms, 180 k-points): from 7 s (3 steps) to 10 s (4 steps) on 16 vCPUs (AMD EPYC), summing to 26 s.", "r²SCAN relaxation in a fixed cell for the elastic constants, 4 runs (8 atoms, 180 k-points): from 5 s (1 step) to 38 s (4 steps) on 4 vCPUs, summing to 60 s.", "Together these used 11 vCPU-minutes."]}}